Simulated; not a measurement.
{"formula": "Tl2OsCl4F2", "space_group": "C2/m", "property": "relaxed structure and formation energy", "method": {"name": "r²SCAN+rVV10", "program": "our DFT code"}, "notes": ["The values with spin–orbit coupling rest on a further run, with no atom moved and the spins started along c. All the others leave it out. In our tests on six compounds, our DFT code and VASP differed by 0.01 eV per atom on average in the coupling's effect on the formation energy.", "The hull is built from a list of measured and predicted phases of these elements, in the same method. Most of those were relaxed by a learned potential and then loosely by DFT, which in a few left the potential's cell as it was.", "In our tests the cohesive energies of 22 transition metals missed by 0.4 eV per atom on average, and a compound carries its elements' errors in proportion.", "Without spin–orbit coupling, which lowers free atoms of Tl, Pb, Bi and Po, the cohesive energy is too high.", "The formation energy is relative to hcp Tl, hcp Os, Cl₂ molecules and F₂ molecules.", "Our list of phases has no other structure of this formula, so none was compared.", "Its gap is called direct or indirect in the zone of the magnetic cell, which is twice as large as the crystal's primitive cell and folds its bands.", "Without a U, the gap in r²SCAN+rVV10 of a compound with moments on an open d shell can be several times too narrow.", "With spin–orbit coupling a gap in r²SCAN+rVV10 is usually too narrow, so it needn't be nearer the real one than the gap without.", "The magnetic orders were compared without spin–orbit coupling, which is strong on Os, and can change which is lowest.", "r²SCAN+rVV10 can choose the wrong magnetic order, or give one to a crystal that really has none."], "structure": {"cell": {"a": 10.909, "b": 6.875, "c": 5.483, "beta": 99.59}, "sites": [["Tl", "4i", 0.3354, 0, 0.6939], ["Os", "2a", 0, 0, 0], ["Cl", "8j", 0.0988, 0.2436, 0.8041], ["F", "4i", 0.1377, 0, 0.2656]], "relaxed_in": "r²SCAN+rVV10", "before_relaxation": {"source": "a calculated one from the Alexandria database", "space_group": "C2/m", "cell": {"a": 11.335, "b": 7.13, "c": 5.974, "beta": 103.92}, "sites": [["Tl", "4i", 0.3234, 0, 0.7281], ["Os", "2a", 0, 0, 0], ["Cl", "8j", 0.0893, 0.2367, 0.8183], ["F", "4i", 0.1425, 0, 0.2558]]}}, "values": {"formation_energy_eV_per_atom": -1.337, "energy_above_hull_meV_per_atom": 9, "cohesive_energy_eV_per_atom": 3.6, "band_gap_eV": 0.94, "gap_is_direct": false, "least_direct_gap_eV": 0.99, "density_g_per_cm3": 6.38, "volume_Å3_per_atom": 22.53, "magnetic_order": "antiferromagnetic", "kind_of_order_is_decided_in_this_method": true, "net_moment_μB_per_formula_unit": 0.0, "formation_energy_with_spin_orbit_eV_per_atom": -1.3, "band_gap_with_spin_orbit_eV": 0.81, "dimensions_of_bonding": 3, "is_polar": false, "nearest_neighbours_Å": {"Os–F": 1.91, "Os–Cl": 2.35, "Tl–F": 2.91}, "neighbours": {"Tl": "3 F (1 at 2.91 and 2 at 3.45 Å) and 8 Cl at 3.22 to 3.43 Å [1 more F at 4.09 Å]", "Os": "2 F at 1.91 Å (180° apart) and 4 Cl at 2.35 Å [OsF₂Cl₄ octahedron]", "Cl": "1 Os at 2.35 Å and 4 Tl at 3.22 to 3.43 Å", "F": "1 Os at 1.91 Å and 3 Tl (1 at 2.91 and 2 at 3.45 Å)"}, "lowest_mixture_of_other_formulas": [{"formula": "Tl2OsCl6", "space_group": "I4/mmm", "share_of_atoms": 0.583, "formation_energy_eV_per_atom": -1.005, "structure_is_by_analogy": true}, {"formula": "TlOsF6", "space_group": "R-3", "share_of_atoms": 0.296, "formation_energy_eV_per_atom": -2.111, "structure_is_from": "our own calculations"}, {"formula": "TlCl", "space_group": "Pm-3m", "share_of_atoms": 0.111, "formation_energy_eV_per_atom": -1.214, "structure_is_from": "the Materials Project"}, {"formula": "Os", "share_of_atoms": 0.009}], "energy_above_that_mixture_meV_per_atom": 9}, "notes_on_the_results": {"notes": ["DFT reaches this structure both by itself and after a learned potential has taken the relaxation's first steps. No distortion of lower symmetry was looked for, except any that an order of spins or orbitals brings, so the crystal may be unstable against one.", "Through its 8 Cl and 3 F, Tl shares faces with 4 Tl and 2 Os, edges with 4 Tl and 1 Os, and corners with 6 Tl and 3 Os. Through its 4 Cl and 2 F, Os shares faces with 4 Tl, edges with 2 Tl, and corners with 6 Tl."], "on_the_method": {"known_error": "On compounds with a large volume per atom in our tests, it missed measured formation enthalpies by 0.06 eV per atom and volumes by 1.7% on average. Its competing phases and elements may have used any of our builds. Put on one zero, their energies agreed within 0.13 meV per atom in nine of ten, but about one magnetic run in fifty ended in another state."}}, "run_times": {"relaxation_and_ground_state": ["The learned potential PET-MAD, first guess at the structure, which DFT may not use (9 atoms): 18 s on 4 vCPUs (AMD EPYC).", "Our DFT code, r²SCAN+rVV10 single point, 7 runs (9 atoms): from 8 s (60 k-points, light settings) to 20 s (84 k-points, spin-polarised, light settings) on 4 vCPUs (Intel Xeon), summing to 1.9 min.", "Our DFT code, r²SCAN+rVV10 single point, 11 runs (spin-polarised): from 8 s (18 atoms, 30 k-points, light settings) to 17 s (9 atoms, 240 k-points) on 16 vCPUs (Intel Xeon), summing to 2.1 min.", "Our DFT code, r²SCAN+rVV10 relaxation, 5 runs (spin-polarised): from 10 s (9 atoms, 50 k-points, 2 steps) to 34 s (18 atoms, 108 k-points, 3 steps) on 16 vCPUs (Intel Xeon), summing to 97 s.", "Our DFT code, r²SCAN+rVV10 single point with band energies, 4 runs (18 atoms, spin-polarised): from 17 s (108 k-points, bands at 15 k-points) to 73 s (108 k-points, bands at 107 k-points) on 16 vCPUs, summing to 2.5 min.", "Our DFT code, r²SCAN+rVV10+SOC single point with band energies, 2 runs (18 atoms, 36 k-points): 25 s (bands at 12 k-points) and 47 s (with a search for the band edges over many further k-points) on 16 vCPUs.", "Together these used 2.1 vCPU-hours."]}}